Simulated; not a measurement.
{"series": "Al(CH3CH(CH3)O)(CH3)* → Al(CH3)* + CH3CH(CH3)O*, on the clean faces of conductors", "what_changes": "the face", "about": "These values are gathered from the members' own records, and the series may have further members that aren't given here. A pair of members is compared in the methods that have both. The methods disagree on it if two put it in opposite orders, each by more than any stated margin, and it's otherwise too close to tell if one is within that margin. Signs are counted likewise. A percentage is null where the mean size is within the margin. Agreement between methods doesn't show that they're right.", "quantities": [{"quantity": "the reaction's energy, in eV", "methods_and_checks": ["Plane-wave PAW DFT. rev-vdW-DF2 made the structures and vibrations, from starts that learned potentials proposed, and r²SCAN+rVV10, optB88-vdW and RPBE are single points on those structures. optB88-vdW is close kin to rev-vdW-DF2, so their agreement shows little, and RPBE has no dispersion, so it binds large fragments too weakly. A star marks what is adsorbed. Each fragment is alone in its cell on a clean face, where a film that grows is crowded and rough. Energies are electronic, with no zero-point energy unless they say so. Against 9 binding energies of H, O and small molecules on Ru, Rh and Ir, derived from measurements, the mean absolute error was 0.33 eV (29% of the mean size) in rev-vdW-DF2, 0.49 (43%) in r²SCAN+rVV10, 0.33 (29%) in optB88-vdW and 0.29 (25%) in RPBE. In rev-vdW-DF2, all of them were too strong. RPBE's error is mostly that of NH₃ and two alkanes, which it binds too weakly or not at all. In rev-vdW-DF2, 7 differences between them of over 0.2 eV (0.61 on average) were 25% off, and 100% had the right sign. So rev-vdW-DF2 missed our pass mark (0.2 eV and 25%, with differences under 50% off and 85% right in sign). Trends between faces are barely tested. No measured case had a halogen, a precursor or a large ligand, or was on Mo or a compound. In all 26 whole reactions that were checked against tabulated enthalpies (of metal halides, carbonyls and RuO₄), all four methods put the way from the gaseous precursor to the film too far uphill, by a mean 1.6 to 1.9 eV a molecule (47% to 57% of the mean size). Their spread doesn't show this error, and how it's shared among the steps is unknown."], "members": [{"member": "Al₃Ti(110)", "rev-vdW-DF2": 0.38, "r²SCAN+rVV10": 0.39, "optB88-vdW": 0.41, "RPBE": 0.32}, {"member": "γ-TiAl(110)", "rev-vdW-DF2": 0.19, "r²SCAN+rVV10": 0.21, "optB88-vdW": 0.21, "RPBE": 0.22}], "agreement": {"margin": 0.05, "all methods but RPBE": {"on_each_member's_sign": {"agree": 2, "disagree": 0}, "on_each_pair's_order": {"agree": 1, "disagree": 0}}, "all methods": {"on_each_member's_sign": {"agree": 2, "disagree": 0}, "on_each_pair's_order": {"agree": 1, "disagree": 0}}, "r²SCAN+rVV10 against rev-vdW-DF2": {"on_each_member's_sign": {"agree": 2, "disagree": 0}, "on_each_pair's_order": {"agree": 1, "disagree": 0}, "mean_difference": 0.015, "mean_absolute_difference_as_percent_of_the_mean_size": 5.3, "mean_absolute_difference_in_changes_between_members_as_percent_of_their_mean_size": 5.3}, "optB88-vdW against rev-vdW-DF2": {"on_each_member's_sign": {"agree": 2, "disagree": 0}, "on_each_pair's_order": {"agree": 1, "disagree": 0}, "mean_difference": 0.025, "mean_absolute_difference_as_percent_of_the_mean_size": 8.8, "mean_absolute_difference_in_changes_between_members_as_percent_of_their_mean_size": 5.3}, "RPBE against rev-vdW-DF2": {"on_each_member's_sign": {"agree": 2, "disagree": 0}, "on_each_pair's_order": {"agree": 1, "disagree": 0}, "mean_difference": -0.015, "mean_absolute_difference_as_percent_of_the_mean_size": 15.8, "mean_absolute_difference_in_changes_between_members_as_percent_of_their_mean_size": 47.4}}}, {"quantity": "the barrier, as the rise from the reactants to the highest of them, the top and the products, in eV", "methods_and_checks": ["Plane-wave PAW DFT. rev-vdW-DF2 made the structures and vibrations, from starts that learned potentials proposed, and r²SCAN+rVV10, optB88-vdW and RPBE are single points on those structures. optB88-vdW is close kin to rev-vdW-DF2, so their agreement shows little, and RPBE has no dispersion, so it binds large fragments too weakly. A star marks what is adsorbed. Each fragment is alone in its cell on a clean face, where a film that grows is crowded and rough. Energies are electronic, with no zero-point energy unless they say so. Against 15 barriers of small molecules on Ru, Rh, Ir and NiAl, derived from measurements (three are those of functionals that match molecular beams, one of them RPBE), the mean absolute error was 0.41 eV (46% of the mean size) in rev-vdW-DF2, 0.50 (55%) in r²SCAN+rVV10, 0.35 (39%) in optB88-vdW and 0.16 (18%) in RPBE. On average rev-vdW-DF2 put the 7 from the gas 0.56 eV (77%) too low, the 5 splittings on the surface 0.29 eV (31%) too low and the 3 recombinations 0.28 eV (22%) too high. In rev-vdW-DF2, 29 differences between them of over 0.2 eV (0.87 on average) were 58% off, and 86% had the right sign. So rev-vdW-DF2 missed our pass mark (0.2 eV and 25%, with differences under 50% off and 85% right in sign). RPBE met it. Trends between faces are barely tested. No measured case had a halogen, a precursor or a large ligand, or was on Mo or a silicide. In all 26 whole reactions that were checked against tabulated enthalpies (of metal halides, carbonyls and RuO₄), all four methods put the way from the gaseous precursor to the film too far uphill, by a mean 1.6 to 1.9 eV a molecule (47% to 57% of the mean size). Their spread doesn't show this error, and how it's shared among the steps is unknown."], "members": [{"member": "Al₃Ti(110)", "note": "On a rigid slab the saddle has no imaginary mode, so its lowest one is left out of the rates.", "rev-vdW-DF2": 0.53, "r²SCAN+rVV10": 0.6, "optB88-vdW": 0.55, "RPBE": 0.61}, {"member": "γ-TiAl(110)", "rev-vdW-DF2": 0.52, "r²SCAN+rVV10": 0.64, "optB88-vdW": 0.54, "RPBE": 0.68}], "agreement": {"margin": 0.05, "all methods but RPBE": {"on_each_member's_sign": {"agree": 2, "disagree": 0}, "on_each_pair's_order": {"agree": 0, "disagree": 0, "too_close_to_tell": 1}}, "all methods": {"on_each_member's_sign": {"agree": 2, "disagree": 0}, "on_each_pair's_order": {"agree": 0, "disagree": 0, "too_close_to_tell": 1}}, "r²SCAN+rVV10 against rev-vdW-DF2": {"on_each_member's_sign": {"agree": 2, "disagree": 0}, "on_each_pair's_order": {"agree": 0, "disagree": 0, "too_close_to_tell": 1}, "mean_difference": 0.095, "mean_absolute_difference_as_percent_of_the_mean_size": 18.1, "mean_absolute_difference_in_changes_between_members_as_percent_of_their_mean_size": null}, "optB88-vdW against rev-vdW-DF2": {"on_each_member's_sign": {"agree": 2, "disagree": 0}, "on_each_pair's_order": {"agree": 0, "disagree": 0, "too_close_to_tell": 1}, "mean_difference": 0.02, "mean_absolute_difference_as_percent_of_the_mean_size": 3.8, "mean_absolute_difference_in_changes_between_members_as_percent_of_their_mean_size": null}, "RPBE against rev-vdW-DF2": {"on_each_member's_sign": {"agree": 2, "disagree": 0}, "on_each_pair's_order": {"agree": 0, "disagree": 0, "too_close_to_tell": 1}, "mean_difference": 0.12, "mean_absolute_difference_as_percent_of_the_mean_size": 22.9, "mean_absolute_difference_in_changes_between_members_as_percent_of_their_mean_size": null}}}]}